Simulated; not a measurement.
{"formula": "InP", "space_group": "F-43m", "property": "a dopant's or impurity's charge states, levels and formation energy", "of": {"defect": "interstitial Na"}, "series": ["Guests between the atoms in InP (F-43m)", "Na between the atoms in different crystals"], "results": {"r²SCAN+rVV10": {"method": {"name": "r²SCAN+rVV10 supercell at one k-point, searched from several starting structures in PBEsol, corrected for its size, and set against HSE06's band edges, with the energies of the states that are stable or nearly so from a larger supercell of 128 atoms at four k-points", "program": "VASP 6.6.1 for the supercells and the alignment of the band edges, and our DFT code for the host's permittivities, gap in HSE06 and competing phases, with our own scripts for the search, the relaxations and the size correction", "known_error": "As it's run here, against 10 measured levels of interstitials (all in Si or Ge), this method was 0.08 eV off on average, or 7% of the gap (18% at worst), where guessing mid-gap is 27% off. Any that it didn't find in the gap (2) count as at its edge. That passed our mark. The tests of the method as it's run here weren't blind: the calculation, and our rules for which values count, were refined after results on those cases had been seen, though nothing was fitted to them. Formation energies were checked only for 8 interstitial 3d metals in Si, and were 0.43 eV (16%) from measured ones on average, and mostly too low.", "formation_energies": "They are VASP's, all raised by 0.03 eV, which is our DFT code's difference from it on single points at a charge of +1, each with its own elements. That is because VASP's PAW files here are lighter."}, "values": {"host_band_gap_in_HSE06_eV": 1.42, "stable_charges": [1, 0], "transition_levels": [{"charges": "+1/0", "rests_on": "a hydrogen-like model with r²SCAN's band mass", "above_valence_band_eV": 1.41, "below_conduction_band_eV": 0.01, "kind": "shallow donor"}], "formation_energy_with_fermi_level_at_valence_band_top_eV": {"+1": -0.19, "0": 1.22}, "formation_energy_with_fermi_level_in_mid_gap_eV": 0.52, "growth_for_these_energies": {"favours_the_defect": "most", "chemical_potentials_from_elements_at_0_K_eV": {"Na": -0.6}, "in_equilibrium_with": ["solid NaIn₄ (structure by analogy)", "solid Na₃InP₂ from the Materials Project"]}}, "bader_charges": {"method": "Bader's partition of r²SCAN+rVV10's density in our DFT code, on VASP's structures and spins, in units of e. They are usually much smaller than formal charges.", "by_the_cell's_charge": {"+1": {"guest": 0.79, "nearest_neighbours": [{"element": "In", "count": 6, "mean_charge": 0.93, "in_the_perfect_crystal": 0.97}, {"element": "P", "count": 4, "mean_charge": -1.05, "in_the_perfect_crystal": -0.97}]}}}, "second_code": {"method": "Our DFT code repeated the stable states in r²SCAN+rVV10 as single points on VASP's structures and spins, with its own PAW files and its own energies of the elements. It then searched each for a lower electronic state, with the spin free and the atoms held. The structures, the band edges, any change in a larger supercell and any hydrogen-like estimate are taken from the first calculation, so those aren't checked.", "formation_energy_from_the_elements_in_mid_gap": {"VASP_eV": -0.12, "dft_eV": -0.09, "difference_as_percent": 27.1}, "search_by_charge": {"+1": "It found no state more than 0.05 eV lower."}}}, "HSE06": {"method": {"name": "HSE06 supercell at one k-point, with the atoms relaxed from where r²SCAN+rVV10 left them after a search in PBEsol, and corrected for its size, with r²SCAN+rVV10's changes of energy in a larger supercell of 128 atoms at four k-points", "program": "Our DFT code, after the semilocal runs in VASP 6.6.1, with our own scripts for the search, the relaxations and the size correction", "known_error": "As it's run here, against 9 measured levels of interstitials (all in Si or Ge), this method was 0.13 eV off on average, or 12% of the gap (28% at worst), where guessing mid-gap is 26% off. Any that it didn't find in the gap (2) count as at its edge. That missed our pass mark, since it lacked over a fifth of the levels. It gave no value for 1 more. The tests of the method as it's run here weren't blind: the calculation, and our rules for which values count, were refined after results on those cases had been seen, though nothing was fitted to them."}, "values": {"host_band_gap_eV": 1.42, "stable_charges": [1, 0], "transition_levels": [{"charges": "+1/0", "rests_on": "a hydrogen-like model with r²SCAN's band mass", "above_valence_band_eV": 1.42, "below_conduction_band_eV": 0.0, "kind": "shallow donor"}]}}, "DD-RSH-CAM": {"method": {"name": "DD-RSH-CAM supercell at one k-point, with the atoms relaxed from where r²SCAN+rVV10 left them after a search in PBEsol, and corrected for its size, with r²SCAN+rVV10's changes of energy in a larger supercell of 128 atoms at four k-points", "program": "Our DFT code, after the semilocal runs in VASP 6.6.1, with our own scripts for the search, the relaxations and the size correction", "known_error": "As it's run here, against 9 measured levels of interstitials (all in Si or Ge), this method was 0.23 eV off on average, or 20% of the gap (54% at worst), and mostly too high, where guessing mid-gap is 26% off. Any that it didn't find in the gap (2) count as at its edge. That missed our pass mark, since it lacked over a fifth of the levels. It gave no value for 1 more. The tests of the method as it's run here weren't blind: the calculation, and our rules for which values count, were refined after results on those cases had been seen, though nothing was fitted to them."}, "values": {"host_band_gap_eV": 1.45, "stable_charges": [1, 0], "transition_levels": [{"charges": "+1/0", "rests_on": "a hydrogen-like model with r²SCAN's band mass", "above_valence_band_eV": 1.45, "below_conduction_band_eV": 0.0, "kind": "shallow donor"}]}}}, "agreement": "The functionals r²SCAN+rVV10, HSE06 and DD-RSH-CAM agree that this defect can turn positive (a donor level), and that it is stable at a charge of +1 and 0. A level counts here however deep it is, and needn't dope the crystal. The one level that can be compared is (+1/0): r²SCAN+rVV10, HSE06 and DD-RSH-CAM make it shallow by the same hydrogen-like model, and differ by 1% of the gap. These results aren't independent: the hybrids start from r²SCAN+rVV10's structures and spins, or from each other's, and try no other charge, and r²SCAN+rVV10 takes HSE06's band edges.", "formation_energy_from_the_elements_in_mid_gap": {"about": "The guest comes from its element at 0 K, and any atom that it replaces returns to its own, so no compound limits their chemical potentials. The Fermi level is in the middle of HSE06's gap, and each method has its own lowest charge there. The elements have r²SCAN's structures and magnetic orders in each method, but for weak moments and moves worth under 0.05 eV, and any change that r²SCAN found in a larger supercell is added in each. Unless it's noted otherwise, the r²SCAN and rev-vdW-DF2 values are VASP's, shifted by our DFT code's difference from it on single points in r²SCAN. The HSE06 value comes from the same code and supercells as its levels, with no dispersion forces. The rev-vdW-DF2 value comes from single points in VASP on r²SCAN's structures and spins, at each charge within 0.5 eV of the lowest in r²SCAN. HSE06's and rev-vdW-DF2's formation energies haven't been checked against measurements.", "r²SCAN+rVV10": {"program": "VASP, shifted towards our DFT code", "charge": 1, "energy_eV": -0.09}, "HSE06": {"program": "our DFT code", "charge": 1, "energy_eV": 0.13, "by_charge_with_fermi_level_at_valence_band_top_eV": {"+1": -0.58}}, "rev-vdW-DF2": {"program": "VASP, shifted towards our DFT code", "charge": 1, "energy_eV": 0.17}, "agreement": {"on_the_sign": "too near zero to tell", "spread_eV": 0.26, "spread_as_percent_of_the_mean_size": 200}}, "explaining_quantities": {"about": "These are for the first supercell, and the charges that came out stable, except those whose energy is only an estimate. Each functional relaxes from the last one's structure, and stops once it's predicted to gain under 8 meV more (16 in r²SCAN, after its first step), so distances may be a few hundredths of an Å off its own minimum, or still the last one's. One k-point can split bonds that should be equal, by as much as 6% for a soft centre in a narrow gap, and so a splitting of that size doesn't show a real distortion. A guest's move off its site may be false too. Orbitals are Kohn–Sham ones at the supercell's one k-point, which misses the band edges, and count from that functional's own valence-band top with no correction for the cell's charge, so they aren't transition levels. The nearest atoms needn't all be bonded.", "host_band_edges_on_r²SCAN+rVV10's_structure_with_the_mean_potentials_aligned": {"r²SCAN+rVV10": {"valence_band_top_eV": 0.0, "conduction_band_bottom_eV": 1.06}, "HSE06": {"valence_band_top_eV": -0.24, "conduction_band_bottom_eV": 1.18}}, "host_static_permittivity_in_r²SCAN_principal_values": [12.5, 12.5, 12.5], "r²SCAN+rVV10": {"moments_and_shares": "within VASP's atomic spheres", "by_charge": {"+1": {"no_atom_moved_in_this_functional": true, "nearest_atoms_Å": {"P": [2.59, 2.6, 2.61, 2.61], "In": [3.03, 3.03, 3.03, 3.03, 3.04, 3.04]}, "largest_move_of_a_host_atom_Å": 0.1, "the_cell's_moment_μB": 0, "highest_filled_orbital": {"eV": -0.14, "percent_on_the_guest": 0}, "lowest_empty_orbital": {"eV": 2.08, "percent_on_the_guest": 0}}}}, "HSE06": {"moments_and_shares": "Hirshfeld's and Voronoi's, in our DFT code", "by_charge": {"+1": {"no_atom_moved_in_this_functional": true, "nearest_atoms_Å": {"P": [2.59, 2.6, 2.61, 2.61], "In": [3.03, 3.03, 3.03, 3.03, 3.04, 3.04]}, "largest_move_of_a_host_atom_Å": 0.1, "the_cell's_moment_μB": 0, "highest_filled_orbital": {"eV": -0.19, "percent_on_the_guest": 0}, "lowest_empty_orbital": {"eV": 2.52, "percent_on_the_guest": 1}}}}, "DD-RSH-CAM": {"moments_and_shares": "Hirshfeld's and Voronoi's, in our DFT code", "by_charge": {"+1": {"no_atom_moved_in_this_functional": true, "nearest_atoms_Å": {"P": [2.59, 2.6, 2.61, 2.61], "In": [3.03, 3.03, 3.03, 3.03, 3.04, 3.04]}, "largest_move_of_a_host_atom_Å": 0.1, "the_cell's_moment_μB": 0, "highest_filled_orbital": {"eV": -0.19, "percent_on_the_guest": 0}, "lowest_empty_orbital": {"eV": 2.61, "percent_on_the_guest": 1}}}}}, "structure": {"host": {"relaxed_in": "r²SCAN+rVV10", "relaxed_by": "our DFT code", "cell": {"a": 5.886}, "sites": [["In", "4a", 0, 0, 0], ["P", "4c", 0.25, 0.25, 0.25]], "starting_structure": "a measured one from the Crystallography Open Database"}, "defect_in_r²SCAN+rVV10": {"supercell_vectors_Å": [[-8.829, 0.0, 8.829], [0.0, 8.829, 8.829], [-8.829, 8.829, 0.0]], "the_16_nearest_atoms_from_the_guest_by_charge_Å": {"+1": [["P", 1.5, 1.49, -1.5], ["P", -1.5, 1.5, 1.5], ["P", -1.5, -1.51, -1.5], ["P", 1.5, -1.51, 1.51], ["In", -3.03, 0.0, 0.0], ["In", 0.0, -3.03, 0.0], ["In", 3.03, 0.0, 0.01], ["In", 0.0, 0.0, -3.03], ["In", 0.0, 0.0, 3.04], ["In", 0.0, 3.04, 0.0], ["P", -4.42, -1.49, 1.48], ["P", -4.43, 1.49, -1.49], ["P", -1.48, 1.49, -4.43], ["P", 4.43, -1.49, -1.48], ["P", 1.49, 4.43, 1.49], ["P", -1.48, 4.43, -1.49]]}}}, "notes": {"on all the methods": ["Charges from +1 to −1 were calculated, in a supercell of 54 atoms whose images lie 12.5 Å apart. There, at one mean-value k-point, away from Γ, VASP relaxed 20 defect structures with PBEsol, and then, with r²SCAN+rVV10, the best at each charge that the defect held. A relaxation stops, often at its first step in the second functional, once it is predicted to gain under 4 meV more in the first or 8 meV in the second (16 after its first step), and that gain is counted. One that runs out of steps may have up to 50 meV left. The size correction (after Kumagai and Oba) uses a static permittivity of 12.5. Of the structures in PBEsol, 12 began from random places, at a charge of +1. Where PBEsol left other forms near the best there, the lowest few were relaxed in r²SCAN+rVV10 too. That stage found no clearly lower state that is counted.", "At a charge of +1, it has 4 P at 2.60 Å and 6 In at 3.03 Å.", "Only its likeliest places and some random ones were calculated, so a lower one may have been missed.", "A guest that takes a host atom's site, and leaves that atom between the others, can count as this defect too, but the search often misses such forms. The values aren't compared with those of the two as separate defects, which may cost less.", "Only the nearest neighbours are listed, so longer bonds may be left out.", "Every value leaves out spin–orbit coupling, which in r²SCAN+rVV10 narrows the host's gap by 0.03 eV (3%).", "The host was relaxed with its symmetry kept. On a coarser k-mesh that both codes took, VASP's gap with the supercell's PAW files differs from our DFT code's in HSE06 by −0.004 eV (−0.2%), and in DD-RSH-CAM by −0.016 eV (−1.1%).", "DD-RSH-CAM's share of exact exchange comes from the electronic permittivity in r²SCAN, and wasn't made self-consistent. Fitted to the screening in the random-phase approximation on r²SCAN's bands, its inverse range is 1.20 Å⁻¹.", "The search can still miss a lower structure. In 91 settled defects of a random sample, twelve further random starting structures at each charge that they held lowered the least energy at some Fermi level by over 0.1 eV in 11, in r²SCAN's first supercell. The median of those falls was 0.4 eV (17% of the gap), and the largest 1.9 eV. Counting unstable charges too, 27 of 424 states fell by over 0.1 eV. This record's values include no such further random structures.", "To scale any error here, 0.1 eV is 7.1% of this crystal's gap in HSE06. The tests and other runs of ours that the methods' notes cite mostly used earlier builds of the programs."], "on r²SCAN+rVV10": ["Aligned by the mean electrostatic potential, HSE06's valence-band top lies 0.24 eV below r²SCAN+rVV10's, and its conduction-band bottom 0.12 eV above r²SCAN+rVV10's, whose gap is 1.06 eV with the supercell's settings. Unless it is said below, a deep level stays put while those edges move, so its depth changes by that edge's shift.", "With r²SCAN+rVV10, VASP also relaxed the states that are stable or nearly so in a larger supercell, of 128 atoms whose images lie 16.6 Å apart, and corrected them likewise. That changed their energies by −0.02 eV at +1. In that cell they and the perfect crystal were last relaxed with four k-points in place of one, which by itself changed their energies by up to 0.01 eV. The results include those changes, while the structures are the first cell's. Any other charge takes the change of the nearest one that was repeated. Counting from the valence-band top, the first cell alone gave (+1/0) shallow, under 0.01 eV from the conduction-band bottom by a hydrogen-like model.", "The level (+1/0) is shallow: no deeper state of its electron was found by a search that began in PBEsol, and a hydrogen-like model with a calculated band mass of 0.097 free-electron masses binds it by under 0.01 eV.", "From its element at 0 K, whatever else that would form, it costs 0.61 eV less.", "With the Fermi level less than 0.19 eV above the valence-band top its energy is below zero, so it would form until it had pushed the Fermi level back.", "The chemical potentials rest on energies at 0 K in r²SCAN+rVV10, by our DFT code, of the elements, the host and any competing phases, each relaxed within its symmetry and searched for lower magnetic states in small cells. Those phases were picked from lists of known and predicted crystals by earlier calculations and learned potentials' estimates, so one may have been missed. Unmeasured cells that seem to be only the host with a little of the guest weren't counted.", "The potentials depend on a compound of which our lists have no measured structure. If it isn't really so stable, the defect would usually cost less."], "on HSE06": ["Our DFT code then relaxed the perfect cell and two of the defect's structures in HSE06, on the same lattice but without dispersion forces. The perfect cell's atoms hardly moved. The valence-band top is the perfect cell's highest level, moved by HSE06's step from its k-point to the true top, and the gap of 1.4 eV is HSE06's by our DFT code.", "At each structure's end our DFT code searched for a lower electronic state, with the net spin free. The atoms were held in that search, so it can miss a state that is lower only once they have moved. For the states that count it found none more than 0.03 eV lower.", "With r²SCAN+rVV10, VASP also relaxed the states that are stable or nearly so in a larger supercell, of 128 atoms whose images lie 16.6 Å apart, and corrected them likewise. That changed their energies by −0.02 eV at +1. In that cell they and the perfect crystal were last relaxed with four k-points in place of one, which by itself changed their energies by up to 0.01 eV. HSE06 wasn't run in that cell, and its energies at those charges are given the same changes. Any other charge takes the change of the nearest one that was repeated.", "As the Fermi level rises through the gap, the defect's charge goes from +1 to 0. (+1/0) is shallow: no deeper state of its electron was found, and a hydrogen-like model with a calculated band mass of 0.097 free-electron masses binds it by under 0.01 eV. No negative state was found to be stable in the gap.", "Counting from the valence-band top, the study from r²SCAN+rVV10's energies, in the same gap, has (+1/0) shallow, under 0.01 eV from the conduction-band bottom by a hydrogen-like model.", "In HSE06 some of the charge is in a band at a charge of 0, so that state is left out.", "The defect's own relaxation in HSE06 gained 0.00 eV at +1.", "These further numbers aren't settled. A state at a charge of 0 isn't counted, since some of the charge is in a band. If it is counted, then by HSE06's own states, at +1 and 0, (+1/0) lies 0.90 eV inside the conduction band. The energy of so spread an electron depends on the cell. At its one k-point, the perfect crystal's lowest empty level lies 1.16 eV above the conduction-band bottom, and the electron gains up to 0.10 eV by exchange with itself.", "A shallow level's depth isn't the hybrid's own, since the model takes the mass and permittivity that the study in r²SCAN used."], "on DD-RSH-CAM": ["Our DFT code then relaxed the perfect cell and two of the defect's structures in DD-RSH-CAM, on the same lattice but without dispersion forces. The perfect cell's atoms hardly moved. The valence-band top is the perfect cell's highest level, moved by DD-RSH-CAM's step from its k-point to the true top, and the gap of 1.5 eV is DD-RSH-CAM's by our DFT code. DD-RSH-CAM's share of exact exchange falls from 100% at short range to 10% at long range, which is the inverse of the crystal's electronic permittivity, and is half way between at 0.4 Å.", "At each structure's end our DFT code searched for a lower electronic state, with the net spin free. The atoms were held in that search, so it can miss a state that is lower only once they have moved. For the states that count it found none more than 0.03 eV lower.", "With r²SCAN+rVV10, VASP also relaxed the states that are stable or nearly so in a larger supercell, of 128 atoms whose images lie 16.6 Å apart, and corrected them likewise. That changed their energies by −0.02 eV at +1. In that cell they and the perfect crystal were last relaxed with four k-points in place of one, which by itself changed their energies by up to 0.01 eV. DD-RSH-CAM wasn't run in that cell, and its energies at those charges are given the same changes. Any other charge takes the change of the nearest one that was repeated.", "As the Fermi level rises through the gap, the defect's charge goes from +1 to 0. (+1/0) is shallow: no deeper state of its electron was found, and a hydrogen-like model with a calculated band mass of 0.097 free-electron masses binds it by under 0.01 eV. No negative state was found to be stable in the gap.", "Counting from the valence-band top, the study from r²SCAN+rVV10's energies, in HSE06's gap of 1.4 eV, has (+1/0) shallow, under 0.01 eV from the conduction-band bottom by a hydrogen-like model.", "In DD-RSH-CAM some of the charge is in a band at a charge of 0, so that state is left out.", "The defect's own relaxation in DD-RSH-CAM gained 0.00 eV at +1.", "These further numbers aren't settled. A state at a charge of 0 isn't counted, since some of the charge is in a band. If it is counted, then by DD-RSH-CAM's own states, at +1 and 0, (+1/0) lies 0.87 eV inside the conduction band. The energy of so spread an electron depends on the cell. At its one k-point, the perfect crystal's lowest empty level lies 1.21 eV above the conduction-band bottom, and the electron gains up to 0.17 eV by exchange with itself.", "A shallow level's depth isn't the hybrid's own, since the model takes the mass and permittivity that the study in r²SCAN used."]}, "run_times": ["HSE06 single point, with a search for lower states, in our DFT code (54 atoms): 12 s on one H200.", "HSE06 relaxation, with a search for lower states, in our DFT code, 3 runs (54 to 55 atoms): 11 to 14 s each on one H200.", "HSE06 band edges of the host in our DFT code (2 atoms): 5 s on 16 vCPUs (AMD EPYC).", "DD-RSH-CAM single point, with a search for lower states, in our DFT code (54 atoms): 19 s on one H200.", "DD-RSH-CAM relaxation, with a search for lower states, in our DFT code, 3 runs (54 to 55 atoms): 14 to 20 s each on one H200.", "DD-RSH-CAM band edges of the host in our DFT code (2 atoms): 6 s on 16 vCPUs (AMD EPYC).", "HSE06 single point of a reference in our DFT code (1 atoms): 14 s on 8 vCPUs (AMD EPYC).", "r²SCAN+rVV10 single point, with a search for lower states, in our DFT code, 2 runs (54 to 55 atoms): 41 to 46 s each on 8 vCPUs (AMD EPYC).", "r²SCAN+rVV10 single point of a reference in our DFT code (1 atoms): 8 s on 8 vCPUs (Intel Xeon)."]}